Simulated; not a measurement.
{"formula": "V6WAl2", "space_group": "P-31m", "property": "relaxed structure and formation energy", "method": {"name": "r²SCAN", "program": "dft", "known_error": "On magnetic metals in our tests, it missed measured formation enthalpies by 0.08 eV per atom and volumes by 2% on average. Its competing phases and elements may have used any of our builds. Put on one zero, their energies agreed within 0.13 meV per atom in nine of ten, but about one magnetic run in fifty ended in another state."}, "notes": ["A learned potential took the relaxation's first steps, and DFT finished it. No distortion of lower symmetry was looked for, except any that an order of spins or orbitals brings, so the crystal may be unstable against one.", "The values with spin–orbit coupling rest on a further run, with no atom moved and the spins started along c. All the others leave it out.", "The hull is built from a list of measured and predicted phases of these elements, in the same method. Most of those were relaxed by a learned potential and then loosely by DFT, which in a few left the potential's cell as it was.", "In our tests the cohesive energies of 22 transition metals missed by 0.4 eV per atom on average, and a compound carries its elements' errors in proportion.", "The states at the Fermi level are averaged over about 0.1 eV.", "The formation energy is relative to bcc V, bcc W and fcc Al.", "Our list of phases has no other structure of this formula, so none was compared."], "caution": "Some of these results are doubtful; see the notes after them.", "structure": {"cell": {"a": 7.503, "c": 2.599}, "sites": [["V", "6k", 0.3308, 0, 0.344], ["W", "1a", 0, 0, 0], ["Al", "2c", "1/3", "2/3", 0]], "relaxed_in": "r²SCAN", "before_relaxation": {"source": "a calculated one from the Alexandria database", "space_group": "P-31m", "cell": {"a": 7.523, "c": 2.611}, "sites": [["V", "6k", 0.3307, 0, 0.3465], ["W", "1a", 0, 0, 0], ["Al", "2c", "1/3", "2/3", 0]]}}, "values": {"formation_energy_eV_per_atom": -0.132, "energy_above_hull_meV_per_atom": 120, "cohesive_energy_eV_per_atom": 4.93, "band_gap_eV": 0.0, "states_at_fermi_level_per_eV_per_atom": 1.07, "unenhanced_sommerfeld_coefficient_mJ_per_K2_per_mol_of_atoms": 2.53, "density_g_per_cm3": 7.12, "volume_Å3_per_atom": 14.08, "magnetic_order": "antiferromagnetic", "kind_of_order_is_decided_in_this_method": false, "net_moment_μB_per_formula_unit": 0.0, "formation_energy_with_spin_orbit_eV_per_atom": -0.129, "band_gap_with_spin_orbit_eV": 0.0, "states_at_fermi_level_with_spin_orbit_per_eV_per_atom": 1.08, "dimensions_of_bonding": 3, "is_polar": false, "nearest_neighbours_Å": {"Al–Al": 2.6, "V–V": 2.6, "W–W": 2.6}, "neighbours": {"V": "8 V (5 at 2.60 to 2.67 and 3 at 3.06 to 3.11 Å), 2 W at 2.64 and 3.01 Å and 4 Al (2 at 2.67 and 2 at 3.03 Å)", "W": "2 W at 2.60 Å and 12 V (6 at 2.64 and 6 at 3.01 Å)", "Al": "2 Al at 2.60 Å and 12 V (6 at 2.67 and 6 at 3.03 Å)"}, "lowest_mixture_of_other_formulas": [{"formula": "V3Al", "space_group": "Fm-3m", "share_of_atoms": 0.825, "formation_energy_eV_per_atom": -0.278, "structure_is_from": "our own calculations"}, {"formula": "V2W7", "space_group": "P-3m1", "share_of_atoms": 0.143, "formation_energy_eV_per_atom": -0.087, "structure_is_by_analogy": true}, {"formula": "VAl", "space_group": "Cmmm", "share_of_atoms": 0.032, "formation_energy_eV_per_atom": -0.31, "structure_is_from": "the Materials Project"}], "energy_above_that_mixture_meV_per_atom": 120}, "notes_on_the_results": {"notes": ["The magnetic order is undecided, since the lowest states are too close to rank with confidence. DFT often gives a metal weak moments that the real one lacks, so this one's may not be real."]}, "run_times": {"relaxation_and_ground_state": ["The learned potential PET-OMat, first guess at the structure, which DFT may not use (9 atoms): 9 s on 4 vCPUs (AMD EPYC).", "r²SCAN single point, 5 runs (9 atoms): from 9 s (350 k-points, light settings) to 46 s (350 k-points, spin-polarised, light settings) on 4 vCPUs (AMD EPYC), summing to 1.7 min.", "r²SCAN single point, 12 runs (spin-polarised): from 12 s (18 atoms, 175 k-points, light settings) to 47 s (9 atoms, 350 k-points, light settings) on 16 vCPUs (AMD EPYC), summing to 4.7 min.", "r²SCAN relaxation, 3 runs (spin-polarised): from 17 s (9 atoms, 350 k-points, 6 steps) to 44 s (18 atoms, 490 k-points, 4 steps) on 16 vCPUs (AMD EPYC), summing to 86 s.", "r²SCAN single point with band energies (18 atoms, 490 k-points, bands at 120 k-points, spin-polarised): 43 s on 16 vCPUs (AMD EPYC).", "r²SCAN single point with density of states (18 atoms, 96 k-points, 768-point k-mesh for the density of states, spin-polarised): 21 s on 16 vCPUs (AMD EPYC).", "r²SCAN+SOC single point with density of states (18 atoms, 96 k-points, 768-point k-mesh for the density of states): 82 s on 16 vCPUs (AMD EPYC).", "Together these used 2.4 vCPU-hours."]}}